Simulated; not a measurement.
{"formula": "Sr2YPd4Sb3", "space_group": "P-4m2", "property": "optical response and colour of a metal", "method": {"name": "r²SCAN", "program": "dft", "known_error": "In our tests on 21 metals, its reflectance near 633 nm missed the measured one by 4 percentage points in the median, but by 19 to 28 in copper, TiN and AuAl₂, and in an earlier test by 38 in VN."}, "notes": ["The spectrum is that of independent particles, without local fields or spin–orbit coupling. The free electrons' damping isn't calculated, but taken as 0.1 eV. The transitions between bands are smeared by 0.1 eV, and their lifetimes, which would smooth peaks and dips, are left out.", "A reflectance is a flat surface's at normal incidence, and the colour is that of its mirror reflection in daylight. They and ε are means over polarisations. The film is free-standing and has that mean ε, and the sunlight is AM1.5G. The sphere is far smaller than the wavelength, and a value for a range is a mean over photon energy. The dip is the lowest clear local minimum from 390 to 750 nm, and its place is only rough.", "The lowest plasmon is taken as the first energy at which ε₁ rises through zero with an ε₂ under 2, or under 5 if that zero is sharp. The strongest peak of energy loss can lie far higher. Over 8 eV ε₁ often grazes zero, so the plasmon can be many eV wide, and another zero could have counted. Its energy hasn't been tested against measurement."], "structure": {"cell": {"a": 4.565, "c": 11.488}, "sites": [["Sr", "2g", 0, 0.5, 0.2768], ["Y", "1a", 0, 0, 0], ["Pd", "1c", 0.5, 0.5, 0.5], ["Pd", "1d", 0, 0, 0.5], ["Pd", "2g", 0, 0.5, 0.8553], ["Sb", "1b", 0.5, 0.5, 0], ["Sb", "2g", 0, 0.5, 0.6255]], "relaxed_in": "r²SCAN", "starting_structure": "a calculated one from the Alexandria database"}, "values": {"unscreened_plasma_energy_of_free_electrons_eV": 3.05, "least_unscreened_plasma_energy_over_polarisations_eV": 2.55, "polarisation_of_plasmon_and_onset": "across c", "lowest_plasmon_eV": 12.77, "interband_onset_eV": null, "reflectance_percent": {"450 nm": 35, "550 nm": 42, "633 nm": 46, "650 nm": 46}, "permittivity_at_633_nm": {"ε1": 0.3, "ε2": 12}, "dip_in_reflectance": {"wavelength_nm": 460, "reflectance_percent": 35}, "interband_ε2": {"0.5 eV": 34, "0.75 eV": 24, "1 eV": 18, "1.25 eV": 18, "1.5 eV": 13, "2 eV": 12, "3 eV": 12, "5 eV": 6.7}, "colour_CIELAB": {"L*": 71, "a*": 2, "b*": 6, "C*": 7}, "sunlight_absorbed_by_an_opaque_piece_percent": 53, "daylight_through_a_10_nm_film_percent": 42, "width_of_hyperbolic_range_eV": 0.0, "absorption_of_a_small_sphere_in_water_um2_per_um3": {"400 to 700 nm": 19, "700 to 1350 nm": 8.3}, "mean_interband_ε2_from_800_to_2500_nm": 21}, "ground_state": {"method": "r²SCAN", "program": "dft", "energy_above_hull_meV_per_atom": 92, "magnetic_order": "none"}, "notes_on_the_results": {"notes": ["The free electrons' plasma energy is 3.05 eV (3.3 across c and 2.6 along c). The plasmon is given for light polarised across c, where the crystal conducts best. That polarisation's ε₁ first rises through zero at 1.11 eV, but with an ε₂ of 12 that is too damped to count as a plasmon. The lowest zero that is sharp, or has little loss, is the plasmon at 12.77 eV.", "Up to 8 eV, the mean ε₂ of the transitions between bands has a local peak of 12 at 3.0 eV. For light polarised across c, the ε₂ of the transitions between bands is already over 1 at 0.3 eV, the lowest energy that is looked at, so no onset is given. A clear window, in which it stays under 1 just above the plasmon, is looked for only where the plasmon lies under 5 eV.", "At 633 nm, by axis, ε is 3.9 + 11i across c and −6.9 + 15i along c. Depending on the polarisation, it reflects 38% across c and 60% along c, a contrast of 21 points by the unrounded values.", "Between 0.5 and 5 eV, a small sphere of it in water absorbs with its most prominent peak at 1.40 eV, where its cross-section for each volume is 9.8 μm² per μm³ and ε is 2.4 + 8.7i for the polarisation that absorbs most. By 5 eV that cross-section has risen further, to 61. The sphere's plasmon needs ε₁ near −3.5 and a small ε₂.", "From 0.88 eV to 2.75 eV, ε₁ is negative for one polarisation and positive for another, and that is the widest of several such stretches. But to count as hyperbolic it has to be larger in size than ε₂ in both, and no such range is 0.05 eV wide. Within that stretch it comes nearest at 2.35 eV, where ε is 4.4 + 8.4i across c and −4.5 + 8.7i along c."]}, "run_times": {"this_property": ["r²SCAN single point with independent-particle optics (10 atoms, 256 k-points, 128-point k-mesh for the optics, 178 bands, k·p interpolation between the k-points): 2.8 min on 4 vCPUs (Intel Xeon)."]}}